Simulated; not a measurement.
{"formula": "Sc4TiN5", "space_group": "I4/mmm", "property": "surface energy and work function", "of": {"face": "(1 1 0)", "termination": "Sc4TiN5, with Sc4TiN5 at 2.22 Å beneath it as cut"}, "method": {"name": "r²SCAN on a slab", "program": "dft", "known_error": "In our r²SCAN tests, work functions were 0.2 eV too low on average and up to 0.7 (37 faces of 16 crystals), and five elements' mean surface energies within 21% of measurement; compounds' are untested."}, "notes": ["The surface stress is rough: in our test on one face of a metal, it went from 0.8 to 1.9 N/m with the mesh and the thickness.", "The slab is bare and stoichiometric. A learned potential (PET-OMat) chose its cut and starting positions, from which r²SCAN relaxed it. A reconstruction may have been missed, and no other thickness was tried."], "structure": {"cell": {"a": 3.143, "c": 22.159}, "sites": [["Sc", "4e", 0, 0, 0.1994], ["Sc", "4e", 0, 0, 0.4021], ["Ti", "2a", 0, 0, 0], ["N", "2b", 0, 0, 0.5], ["N", "4e", 0, 0, 0.0952], ["N", "4e", 0, 0, 0.3009]], "relaxed_in": "r²SCAN", "starting_structure": "a calculated one from the Alexandria database", "slab": {"atoms": 50, "thickness_A": 11.1, "surface_cell": {"a": 4.44, "b": 11.3, "gamma": 101.3}}}, "values": {"surface_energy_J_per_m2": 1.32, "work_function_eV": 2.61, "tensile_surface_stress_averaged_over_directions_N_per_m": 3.2, "outer_atoms_move_out_from_slab_middle_A": {"Ti": -0.28, "N": {"least": -0.17, "greatest": 0.02}, "Sc": -0.03}}, "ground_state": {"method": "r²SCAN", "program": "dft", "energy_above_hull_meV_per_atom": 15, "magnetic_order": "none"}, "notes_on_the_results": {"notes": ["The cut breaks 28.4 Sc–Sc (3.14 to 3.16 Å), 16.2 Sc–N (2.22 Å), 8.1 Sc–Ti (3.10 Å), 4.1 Ti–N (2.22 Å) and 4.1 Ti–Ti (3.14 Å) bonds per nm², for the two new faces together."]}, "run_times": {"this_property": ["The learned potential PET-OMat, first guess at the structure, which DFT may not use (10 atoms): 10 s on 4 vCPUs (AMD EPYC).", "The learned potential PET-OMat, screening and relaxations of candidate slabs, 3 runs (at most 112 atoms): from 34 s (1 face) to 2.5 min (14 faces) on 16 vCPUs, summing to 4.2 min.", "r²SCAN relaxation in a fixed cell (10 atoms, 144 k-points, cell with vacuum, 5 steps): 9 s on 4 vCPUs (AMD EPYC 9R45).", "r²SCAN single point, 3 runs (10 atoms): from 21 s (324 k-points, cell with vacuum) to 76 s (1,944 k-points) on 4 vCPUs, summing to 2.7 min.", "r²SCAN relaxation in a fixed cell, 5 runs (cell with vacuum): from 38 s (50 atoms, 36 k-points, 6 steps) to 6.9 min (80 atoms, 24 k-points, 7 steps) on 16 vCPUs, summing to 19 min.", "r²SCAN single point (50 atoms, 65 k-points, cell with vacuum): 2.7 min on 4 vCPUs (Intel Xeon 6975P-C).", "r²SCAN single point, 7 runs: from 34 s (10 atoms, 1,890 k-points) to 7.7 min (80 atoms, 45 k-points, cell with vacuum) on 16 vCPUs, summing to 21 min.", "Together these used 12 vCPU-hours.", "These runs were for 6 cuts of its faces together."]}}